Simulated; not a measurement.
{"formula": "Sc2Al", "space_group": "I4/mmm", "property": "Bader charges", "method": {"name": "r²SCAN, with Bader's analysis of the density", "program": "our DFT code", "known_error": "In our tests on over 100 crystals, our DFT code's and VASP's mean charges of an element differed by 0.01 e in the median, and by about 0.3 e at most, in perchlorates, where our DFT code's match a calculation with all the electrons."}, "notes": ["A Bader charge is not an oxidation state: in a salt it's usually smaller, and in an alloy it also counts how the atoms share the space.", "Our own script averages the atoms' charges, and gives any maximum of the density on a bond between two like atoms of a non-metal or metalloid to those atoms.", "Electrons between the atoms, as in an electride, count as an atom's unless the density has a maximum there."], "caution": "Some of these results are doubtful; see the notes after them.", "values": {"mean_charges_e": {"Sc": null, "Al": -1.55}, "mean_basin_volumes_Å3": {"Sc": 16.2, "Al": 28.5}, "electrons_outside_the_atoms_per_formula_unit": null}, "structure": {"cell": {"a": 3.144, "c": 12.9}, "sites": [["Sc", "4e", 0, 0, 0.3468], ["Al", "2a", 0, 0, 0]], "relaxed_in": "r²SCAN", "starting_structure": "a calculated one from the Alexandria database"}, "ground_state": {"method": "r²SCAN", "program": "our DFT code", "energy_above_hull_meV_per_atom": 64, "magnetic_order": "none"}, "notes_on_the_results": {"notes": ["The density has maxima away from the nuclei, whose 0.35 electrons per formula unit belong to no atom.", "Some are so faint that a small change of the density could remove them. Sc has +0.95 e with them and about +0.78 without, so its charge is not settled.", "The basins leave out 4% of the cell, where the density is under 0.001 electrons per bohr³ or belongs to no atom.", "The remaining notes are on the crystal's structure and ground state.", "Started from a learned potential's guess instead, DFT relaxes the crystal into another form, with space group I4/mmm and 21.29 Å³ per atom, which is 10 meV per atom lower.", "The crystal lies 64 meV per atom above another structure of this formula, one from the Materials Project in space group P6_3/mmc."]}, "run_times": {"this_property": ["Our DFT code, r²SCAN single point with Bader charges (3 atoms, 3,087 k-points): 6 s on 4 vCPUs (AMD EPYC)."]}}